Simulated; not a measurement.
{"formula": "La2MnSnSe5", "space_group": "Cmc2_1", "property": "band gap", "method": {"name": "HSE06, without phonons or spin–orbit coupling, but for the values that name the coupling", "program": "dft", "known_error": "In our tests on eight chalcogenides of divalent manganese, HSE06 missed the measured gap by 0.3 eV on average, and was about 1 eV too narrow in the one oxide."}, "notes": ["Whether the gap is direct is judged in the zone of the magnetic cell, which is twice as large as the crystal's primitive cell and folds its bands.", "That is with the moments along c, and is only an estimate, since a magnet's band edges may be other states in the two methods.", "The remaining notes are on the crystal's structure and ground state.", "r²SCAN+rVV10 can choose the wrong magnetic order, or give one to a crystal that really has none."], "structure": {"cell": {"a": 4.202, "b": 17.714, "c": 12.548}, "sites": [["La", "4a", 0, 0.1141, 0], ["La", "4a", 0, 0.1324, 0.3548], ["Mn", "4a", 0, 0.4574, 0.2689], ["Sn", "4a", 0, 0.1825, 0.6539], ["Se", "4a", 0, 0.004, 0.1898], ["Se", "4a", 0, 0.2873, 0.9947], ["Se", "4a", 0, 0.3226, 0.3332], ["Se", "4a", 0, 0.336, 0.6755], ["Se", "4a", 0, 0.4844, 0.9501]], "relaxed_in": "r²SCAN+rVV10", "starting_structure": "a calculated one from the Alexandria database"}, "values": {"band_gap_eV": 0.96, "gap_type": "indirect", "least_direct_gap_eV": 1.02, "band_gap_with_spin_orbit_eV": 0.94}, "ground_state": {"method": "r²SCAN+rVV10", "program": "dft", "energy_above_hull_meV_per_atom": 39, "band_gap_eV": 0.71, "band_gap_with_spin_orbit_eV": 0.7, "magnetic_order": "antiferromagnetic"}, "notes_on_the_results": {"notes": ["The gap with spin–orbit coupling is HSE06's, less the 0.02 eV that the coupling takes from the gap in r²SCAN+rVV10 on this structure."]}, "run_times": {"this_property": ["HSE06 single point with band energies (36 atoms, 6 k-points, bands at 8 k-points, spin-polarised): 2.1 min on 32 vCPUs (AMD EPYC).", "PBEsol+U single point (36 atoms, 4 k-points, spin-polarised): 27 s on 4 vCPUs (AMD EPYC).", "HSE06 single point (36 atoms, 6 k-points, spin-polarised): 53 s on 32 vCPUs (AMD EPYC).", "Together these used 98 vCPU-minutes."]}}